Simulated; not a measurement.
{"formula": "LaYTe2", "space_group": "R3m", "property": "electric field gradients and quadrupole couplings", "method": {"name": "r²SCAN+rVV10", "program": "dft", "known_error": "In our tests on 74 crystals, 83 quadrupole couplings of various elements lay typically 10% from the measured ones, and within 25% four times in five, though small ones can be far off."}, "notes": ["The gradients are for atoms at rest. Vzz is the tensor's principal value of largest size. A coupling is the size of eQVzz/h, for the isotope's tabulated quadrupole moment Q (Stone, IAEA, INDC(NDS)-0833, 2021). A site's number counts its element's sites in the structure's order.", "Spin–orbit coupling is left out, which can move the gradients at and beside Te. In our tests it moved some heavy elements' by next to nothing, and Bi's in Bi₂Se₃ by over half."], "caution": "Some of these results are doubtful; see the notes after them.", "structure": {"cell": {"a": 4.331, "c": 23.245}, "sites": [["La", "3a", 0, 0, 0], ["Y", "3a", 0, 0, 0.1745], ["Te", "3a", 0, 0, 0.5808], ["Te", "3a", 0, 0, 0.7599]], "relaxed_in": "r²SCAN+rVV10", "starting_structure": "a calculated one from the Alexandria database"}, "values": {"sites": {"La": {"Vzz_1e21_V_per_m2": -2.03, "asymmetry": 0.0, "Vzz_axis": "along c", "isotope": "139La", "quadrupole_coupling_size_MHz": 10.1, "highest_NQR_line_MHz": 2.17}, "Y": {"Vzz_1e21_V_per_m2": -1.61, "asymmetry": 0.0}, "Te1": {"Vzz_1e21_V_per_m2": 1.07, "asymmetry": 0.0}, "Te2": {"Vzz_1e21_V_per_m2": 1.23, "asymmetry": 0.0}}}, "ground_state": {"method": "r²SCAN+rVV10", "program": "dft", "energy_above_hull_meV_per_atom": 14, "magnetic_order": "none"}, "notes_on_the_results": {"notes": ["At Y, Te1 and Te2, a coarser mesh of k-points may change the gradient by up to a quarter, or by 0.04 × 10²¹ V/m² where it is small."]}, "run_times": {"this_property": ["r²SCAN+rVV10 single point with electric field gradients, 2 runs (4 atoms): 16 s (4,000 k-points) and 28 s (8,788 k-points) on 16 vCPUs."]}}